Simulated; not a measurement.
{"formula": "K2Mn2(SO4)3", "space_group": "P2_13", "property": "Bader charges", "method": {"name": "r²SCAN+U (U = 1.7 eV on Mn), with Bader's analysis of the density", "program": "our DFT code", "known_error": "In our tests on over 100 crystals, our DFT code's and VASP's mean charges of an element differed by 0.01 e in the median, and by about 0.3 e at most, in perchlorates, where our DFT code's match a calculation with all the electrons."}, "notes": ["A Bader charge is not an oxidation state: in a salt it's usually smaller, and in an alloy it also counts how the atoms share the space.", "Our own script averages the atoms' charges, and gives any maximum of the density on a bond between two like atoms of a non-metal or metalloid to those atoms.", "The remaining notes are on the crystal's structure and ground state.", "In our tests on oxides of divalent Mn or Ni, the gap in r²SCAN with a U was mostly too narrow, by up to 1.8 eV.", "r²SCAN+U can choose the wrong magnetic order, or give one to a crystal that really has none."], "caution": "The crystal's structure or ground state is in some doubt; see the notes after the results.", "structure": {"cell": {"a": 10.145}, "sites": [["K", "4a", 0.0519, 0.0519, 0.0519], ["K", "4a", 0.8155, 0.8155, 0.8155], ["Mn", "4a", 0.333, 0.333, 0.333], ["Mn", "4a", 0.5912, 0.5912, 0.5912], ["S", "12b", 0.0152, 0.2225, 0.3761], ["O", "12b", -0.0008, 0.0854, 0.3276], ["O", "12b", 0.0031, 0.0639, 0.7434], ["O", "12b", 0.0348, 0.8147, 0.2247], ["O", "12b", 0.0926, 0.8455, 0.7486]], "relaxed_in": "r²SCAN+U (U = 1.7 eV on Mn)", "starting_structure": "a measured one from the Crystallography Open Database"}, "values": {"mean_charges_e": {"K": 0.91, "Mn": 1.66, "S": 4.1, "O": -1.45}, "mean_basin_volumes_Å3": {"K": 20.5, "Mn": 10.0, "S": 3.5, "O": 15.8}}, "ground_state": {"method": "r²SCAN+U", "program": "our DFT code", "energy_above_hull_meV_per_atom": 0, "magnetic_order": "antiferromagnetic", "kind_of_order_is_decided_in_this_method": false}, "notes_on_the_results": {"notes": ["The remaining notes are on the crystal's structure and ground state.", "The magnetic order is undecided, since the lowest states are too close to rank with confidence."]}, "run_times": {"this_property": ["Our DFT code, r²SCAN+U single point with Bader charges (76 atoms, 54 k-points, spin-polarised): 11 min on 16 vCPUs (Intel Xeon)."]}}